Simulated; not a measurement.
{"title": "A matched pair for the selective deposition of Ru: Ru(chd)(CO)₃, with no inhibitor, on oxidised Co and on SiO₂", "precursor": "Ru(chd)(CO)₃ [tricarbonyl(1,3-cyclohexadiene)ruthenium]", "co-reactant": "H₂ [hydrogen]", "series": ["Selective deposition: Ru(chd)(CO)₃ [tricarbonyl(1,3-cyclohexadiene)ruthenium], with no inhibitor, on two surfaces. The first is each member in turn, and the second is amorphous SiO₂ with 4.1 OH per nm²", "Selective deposition: each precursor, with no inhibitor, on two surfaces. The first is wurtzite CoO(0001) with 5.7 bridging OH per nm² (a model of cobalt's native oxide), and the second is amorphous SiO₂ with 4.1 OH per nm²"], "method": "Plane-wave PAW DFT, on periodic slabs. Learned potentials quenched any glass and proposed the poses and paths, and r²SCAN+rVV10 refined the lowest, so it gives the structures, bond lengths and charges. The other functionals' energies are single points on those structures, with hybrids only where the slab has a gap. A lower pose or path may exist, and only a few sorts of first reaction were searched.", "known_errors": "Such calculations failed our test of whether they predict a measured selectivity. A kinetic rule, which we fixed beforehand, turned their energies into a call of growth on one surface, on the other, or with no selectivity. It was right for 22 of 50 published cases (44%), where always saying “no selectivity” is right for 25. Of the 25 selective cases it got 6 and had 3 backwards, and it called 9 of the other 25 selective. Where all the functionals agreed it was right for 19 of 38. On 24 further cases it got 11, as does that same guess. This tests the slabs, the energies and that rule together, and says nothing of any one energy's accuracy. The simpler comparisons of rates that are given here weren't tested themselves, and neither they nor the methods' agreement should be read as a forecast of whether or where a film grows. Each surface is one small, ideal patch, which is taken to stay as it is. A rate is that of the most reactive site that was found, however scarce, so a face with few such sites can seem as reactive as one with many. Steps, grain boundaries, dirt, later reactions, the precursor's decomposition in the gas and the growth of nuclei are left out, so a ratio of first steps' rates isn't a film's selectivity. This method's transition states missed our check against measurements: r²SCAN+rVV10 put 18 of 19, mostly of small molecules on silicon and metals, lower against the gas than experiments do, and was off by 0.38 eV on average (76% of their mean size, or 3.7 decades in a rate at 250 °C), and rev-vdW-DF2 by 0.30 eV (59%). A second check judged r²SCAN+rVV10's mean errors by pass marks that we fixed beforehand. Its measurements are mostly of small molecules, and its desorptions mostly of weakly bound ones, near 200 K. The 55 free-energy barriers to desorption from metals were 22% off, mostly too high, which passes, but is no better than guessing one value for all (rev-vdW-DF2 was 30% off, mostly too low, and misses). Without Au and Ag r²SCAN+rVV10's error is 32%, which would miss. The 31 on bare oxides and graphite were 18% off, which passes (rev-vdW-DF2 was 29% off, and misses). The 20 prefactors of desorption were 1.5 decades off, mostly too high, which only just passes, but is no better than guessing one value for all. The 16 free-energy barriers to a first reaction on metals were 26% off, mostly too low, which misses (rev-vdW-DF2 was 26% off, mostly too low, and misses). The 14 free-energy barriers to a layer's decomposition on metals were 51% off, mostly too high, which misses, and is no better than guessing one value for all (rev-vdW-DF2 was 50% off, and misses). The worst was four times too high, in a perfect layer that left its fragments no free site, and 3 more layers gave no value. The 10 chances that a precursor reacts at a collision were 4.2 decades off, too high in 8, which misses, and is no better than guessing one value for all (rev-vdW-DF2 was 4.0 decades off, too high in 8, and misses). About half of those references are our estimates from the dose that saturates a face, whereas the calculation is for its best site. The 12 chances that H₂ or CH₄ reacts at a collision with a metal were 1.6 decades off, too high in 12, which passes (rev-vdW-DF2 was 1.0 decades off, too high in 10, and passes). The 43 full layers' densities were 27% off, which misses. On metals the outcome was right for 42 of 43 molecules that react on heating, and 18 of 27 that leave whole, which misses. Another 5 of its slowest cases hadn't ended. No rate was checked for a precursor of Mo, Ru or Hf, on a native oxide, or for any precursor on a layer. On the cobalt oxide, rev-vdW-DF2 and optB88-vdW nearly close the slab's gap (to 0.1 and 0.2 eV, against 0.9 in r²SCAN+rVV10 and 2.6 in HSE06-D3(BJ)), so their values there deserve less trust. For two layers' loss by heat they put the products 0.4 to 1.1 eV (18 to 36%) below r²SCAN+rVV10's, where HSE06-D3(BJ) put them 0.3 eV above. The SiO₂ slab isn't in its lowest form. The values here count from the slab as it was prepared, unless they say otherwise.", "definitions": "Energies are electronic ones, in eV, with no zero-point term. A binding energy, a top and a reaction energy count from the surface and the molecule apart, and are negative where they lie lower. A reaction's top is its highest saddle, or what stands in for one, and its products may lie higher still. Its barrier is that top above the whole molecule's bound state, as it's given. No barrier was searched between that state and the gas or a path's start, so the desorption barrier is taken as the binding's size. A reaction's values are those of the site where its path was followed, and its product may lie lower at another. A table of the fastest reaction's rates takes each method's own fastest at each temperature. A star marks what is bound to the surface, and ·H a molecule or ligand that has taken up a hydrogen.", "rates": {"about": "Rates are by transition-state theory, from each named method's energies on r²SCAN+rVV10's structures, with a value for each temperature. The spread is the range of the methods' logarithms. rev-vdW-DF2 and optB88-vdW are close kin, so their agreement shows little. Gases are ideal, with their translation, rigid rotation, symmetry number and spin. Calculated vibrations are r²SCAN+rVV10's harmonic ones, of the whole molecule and of the surface's light atoms that it engages. A small imaginary one counts as real, and any under 50 cm⁻¹ is raised to that. Estimated vibrations come from a rule of ours, which turns a gas's rigid motions into soft vibrations and is fitted to calculated ones, so their prefactors are only typical ones. On 919 calculated states, most of them outside that fit, it misses the free energy's thermal part by 12% on average (about 13-fold in a rate at 280 °C), and by far more with bulky ligands, so it's shifted to match a like calculated state where there is one. Where H₂ meets a precursor's fragment, the estimate for a top or an added product is instead the median of the like calculated ones, which misses those by 7% on average. Every site is taken to cover 0.2 nm², to match the calculated one, to ignore its neighbours and to trap each molecule that strikes it while it's empty. Desorption follows from that by detailed balance. “At once” marks a constant over kT/h, about 10¹³ s⁻¹, where this theory fails and no spread is given. A reaction's rate is how fast an unreacted site is converted for good, if that were its only reaction. A product can fall back until its by-product leaves, or until a further step uses it up, which is assumed to take a second. Only the time that a site spends unreacted is counted, so a rate can exceed that step's. The rate includes the wait for a molecule, so it can't exceed the collisions, and methods that all reach that limit may still differ on the barrier. Tunnelling, other conformers and a weakly bound molecule's free gliding are left out, so the spread isn't the whole error. These are single steps on an ideal face, and not rates of growth.", "celsius": [150, 250, 350], "pressures_Pa": {"precursor": 10, "co-reactant": 100}}, "surfaces": {"oxidised Co": {"is": "wurtzite CoO(0001) with 5.7 bridging OH per nm² (a model of cobalt's native oxide)", "note": "A real native oxide is disordered, has the metal beneath it, and is closer to Co(OH)₂ and rock-salt CoO, whose Co has six bonds. Wurtzite stands in for those because a rock-salt slab had several orbital states within about 0.1 eV, between which repeated runs differed. No Hubbard U is applied to Co.", "slab's_band_edges_from_the_vacuum_eV": {"r²SCAN+rVV10": {"highest_filled": -4.19, "lowest_empty": -3.25}, "HSE06-D3(BJ)": {"highest_filled": -5.26, "lowest_empty": -2.65}}}, "SiO₂": {"is": "amorphous SiO₂ with 4.1 OH per nm²", "note": "This is one patch of 1.5 nm² of one glass, whose sites differ from each other and from other patches'. It has strained small rings, and hollows about 5 Å deep.", "slab's_band_edges_from_the_vacuum_eV": {"r²SCAN+rVV10": {"highest_filled": -8.15, "lowest_empty": -1.93}, "HSE06-D3(BJ)": {"highest_filled": -9.09, "lowest_empty": -1.75}}}}, "precursor_on_the_clean_surfaces": {"oxidised Co": {"cell": "1.40 nm², 120 atoms before the gas, 1×1 k-points and 540 eV", "doubts": ["Some of these results are doubtful; see the notes after them."], "whole_molecule": {"held_by": "no bond or hydrogen bond, going by distances", "shortest_distances_Å": {"its H to the face's Co": 2.52}, "bader_charge_of_the_bound_molecule_e": -0.05, "binding_energy_eV": {"r²SCAN+rVV10": -0.8, "rev-vdW-DF2": -0.53, "optB88-vdW": -0.78, "HSE06-D3(BJ)": -0.79, "spread": "0.27 eV (34%)"}, "vibrations": "calculated", "desorption": {"log10_prefactor_per_second_at_250_C": 17.9, "log10_rate_constant_per_second": {"r²SCAN+rVV10": [9.5, 11.2, 12.2], "rev-vdW-DF2": [12.7, "at once", "at once"], "optB88-vdW": [9.7, 11.3, 12.3], "HSE06-D3(BJ)": [9.7, 11.3, 12.3], "spread": [3.2, null, null]}}}, "fastest_reaction_by_r²SCAN+rVV10_at_250_C": {"equation": "Ru(chd)(CO)₃ → C₉H₇O₃Ru* + H*, by C–H scission, and then H₂O leaves to the gas, taking the face's OH with it", "doubts": ["Some of these results are doubtful; see the notes after them."], "sort": "scission of one of its C–H bonds", "lengths_at_its_top_Å": {"C–H, parting": 1.36, "H–O, forming": 1.31, "C–Co, forming": 2.22}, "barrier_eV": {"r²SCAN+rVV10": 1.0, "rev-vdW-DF2": 0.86, "optB88-vdW": 0.95, "HSE06-D3(BJ)": 1.02, "spread": "0.16 eV (16%)"}, "reaction_energy_with_the_by_product_in_the_gas_eV": {"r²SCAN+rVV10": 0.49, "rev-vdW-DF2": 0.45, "optB88-vdW": 0.31, "HSE06-D3(BJ)": 0.5, "spread": "0.19 eV (39%)"}, "desorption_barrier_of_the_by_product_eV": {"r²SCAN+rVV10": 1.0, "rev-vdW-DF2": 0.88, "optB88-vdW": 0.92, "HSE06-D3(BJ)": 0.98, "spread": "0.12 eV (12%)"}, "vibrations": "calculated", "log10_prefactor_per_second_at_250_C": 12.7, "notes_on_the_results": {"doubts": ["Its by-product was taken away and the rest relaxed. A short scan of any bond that held it met nothing harder than the reaction itself, but no saddle was searched for, so the rate is an upper limit."]}}, "log10_rate_of_the_fastest_reaction_per_site_per_second": {"r²SCAN+rVV10": [-3.6, -3.0, -2.6], "rev-vdW-DF2": [-4.8, -4.1, -3.7], "optB88-vdW": [-2.8, -2.5, -2.3], "HSE06-D3(BJ)": [-3.8, -3.2, -2.9], "spread": [2.0, 1.6, 1.4]}, "other_reactions": [{"equation": "Ru(chd)(CO)₃ → RuC₉H₈O₃*, with new covalent bonds", "r²SCAN+rVV10": {"reaction_energy_eV": -0.34}, "notes_on_the_results": {"doubts": ["At 250 °C its product mostly falls back."]}}, {"equation": "Ru(chd)(CO)₃ → Ru(chd)(CO)₂* + CO", "r²SCAN+rVV10": {"reaction_energy_with_the_by_product_in_the_gas_eV": -0.06}}, {"equation": "O–H* + Ru(chd)(CO)₃ → O–Ru(CO)₃(chd·H)*", "r²SCAN+rVV10": {"reaction_energy_eV": -0.75}, "notes_on_the_results": {"doubts": ["A path with a saddle 1.04 eV lower was passed over, for its poorer product or its other stages."]}}], "notes_on_the_results": {"doubts": ["D3's coefficients for Ru switch near these structures, by a step of about 0.10 eV for each such atom, so HSE06-D3(BJ)'s values are less sure."]}}, "SiO₂": {"cell": "1.45 nm², 101 atoms before the gas, 1×1 k-points and 540 eV", "whole_molecule": {"held_by": "2 hydrogen bonds between its O and the face's H", "shortest_distances_Å": {"its O to the face's H": 1.79}, "bader_charge_of_the_bound_molecule_e": 0.03, "binding_energy_eV": {"r²SCAN+rVV10": -0.96, "rev-vdW-DF2": -0.81, "optB88-vdW": -1.17, "HSE06-D3(BJ)": -1.04, "ωB97M-V": -0.96, "spread": "0.36 eV (37%)"}, "vibrations": "calculated", "desorption": {"log10_prefactor_per_second_at_250_C": 19.0, "log10_rate_constant_per_second": {"r²SCAN+rVV10": [8.9, 10.8, 12.1], "rev-vdW-DF2": [10.7, 12.3, "at once"], "optB88-vdW": [6.4, 8.8, 10.4], "HSE06-D3(BJ)": [7.9, 10.1, 11.5], "ωB97M-V": [8.9, 10.8, 12.1], "spread": [4.3, 3.5, null]}}}, "fastest_reaction_by_r²SCAN+rVV10_at_250_C": {"equation": "Ru(chd)(CO)₃ → Ru(chd)(CO)₂* + CO", "doubts": ["Some of these results are doubtful; see the notes after them."], "sort": "loss of its CO to the gas", "lengths_at_its_top_Å": {"Ru–C, parting": 3.04, "Ru–O, forming": 2.7}, "barrier_eV": {"r²SCAN+rVV10": 1.84, "rev-vdW-DF2": 1.8, "optB88-vdW": 1.75, "HSE06-D3(BJ)": 1.83, "ωB97M-V": 1.55, "spread": "0.29 eV (16%)"}, "reaction_energy_with_the_by_product_in_the_gas_eV": {"r²SCAN+rVV10": 0.91, "rev-vdW-DF2": 0.96, "optB88-vdW": 0.65, "HSE06-D3(BJ)": 0.76, "ωB97M-V": 0.55, "spread": "0.41 eV (45%)"}, "the_same_with_the_product_settled_to_a_lower_form_which_the_rates_do_not_use_eV": {"r²SCAN+rVV10": 0.72, "rev-vdW-DF2": 0.78, "optB88-vdW": 0.41, "HSE06-D3(BJ)": 0.58, "ωB97M-V": 0.39, "spread": "0.39 eV (54%)"}, "desorption_barrier_of_the_by_product_eV": {"r²SCAN+rVV10": 0.13, "rev-vdW-DF2": 0.11, "optB88-vdW": 0.16, "HSE06-D3(BJ)": 0.14, "ωB97M-V": 0.12, "spread": "0.05 eV (38%)"}, "vibrations": "calculated and estimated", "log10_prefactor_per_second_at_250_C": 14.9, "notes_on_the_results": {"doubts": ["Another proposed path, which might be lower, came to nothing in DFT."]}}, "log10_rate_of_the_fastest_reaction_per_site_per_second": {"r²SCAN+rVV10": [-8.2, -9.3, -7.9], "rev-vdW-DF2": [-10.3, -10.4, -8.8], "optB88-vdW": [-5.8, -6.6, -5.6], "HSE06-D3(BJ)": [-9.1, -8.5, -7.2], "ωB97M-V": [-7.9, -6.6, -5.6], "spread": [4.5, 3.8, 3.2]}, "other_reactions": [{"equation": "O–H* + Ru(chd)(CO)₃ → O–Ru(CO)₃(chd·H)*", "doubts": ["Its top is the highest structure on the lowest way through all that DFT's search calculated, and may be no true saddle."], "r²SCAN+rVV10": {"reaction_energy_eV": -0.69}, "notes_on_the_results": {"doubts": ["At 250 °C its product mostly falls back."]}}]}}, "co_reactant_on_the_clean_surface": {"oxidised Co": {"cell": "1.40 nm², 120 atoms before the gas, 1×1 k-points and 540 eV", "whole_molecule": {"held_by": "no bond or hydrogen bond, going by distances", "shortest_distances_Å": {"its H to the face's Co": 2.86}, "bader_charge_of_the_bound_molecule_e": -0.01, "binding_energy_eV": {"r²SCAN+rVV10": -0.11, "rev-vdW-DF2": -0.05, "optB88-vdW": -0.08, "HSE06-D3(BJ)": -0.12, "spread": "0.07 eV (64%)"}, "vibrations": "calculated", "desorption": {"log10_rate_constant_per_second": {"r²SCAN+rVV10": [12.8, 12.9, 12.9], "rev-vdW-DF2": ["at once", "at once", "at once"], "optB88-vdW": ["at once", "at once", 13.1], "HSE06-D3(BJ)": [12.7, 12.8, 12.8]}}}, "fastest_reaction_by_r²SCAN+rVV10_at_250_C": {"equation": "OH* + H₂ → H* + H₂O (one of its paths)", "doubts": ["Some of these results are doubtful; see the notes after them."], "sort": "condensation of its H–H with the face's O–H group", "lengths_at_its_top_Å": {"H–H, parting": 0.81, "H–O, forming": 1.74, "Co–H, forming": 1.81}, "barrier_eV": {"r²SCAN+rVV10": 0.41, "rev-vdW-DF2": 0.33, "optB88-vdW": 0.36, "HSE06-D3(BJ)": 0.44, "spread": "0.11 eV (27%)"}, "top_eV": {"r²SCAN+rVV10": 0.3, "rev-vdW-DF2": 0.28, "optB88-vdW": 0.28, "HSE06-D3(BJ)": 0.32, "spread": "0.04 eV (13%)"}, "reaction_energy_with_the_by_product_in_the_gas_eV": {"r²SCAN+rVV10": 0.99, "rev-vdW-DF2": 0.51, "optB88-vdW": 0.64, "HSE06-D3(BJ)": 0.97, "spread": "0.48 eV (48%)"}, "desorption_barrier_of_the_by_product_eV": {"r²SCAN+rVV10": 1.15, "rev-vdW-DF2": 0.73, "optB88-vdW": 0.81, "HSE06-D3(BJ)": 1.19, "spread": "0.46 eV (40%)"}, "vibrations": "calculated and estimated", "notes_on_the_results": {"doubts": ["Its top has no imaginary vibration among the atoms that were moved, so it's very flat, or needs more of the face to move."]}}, "log10_rate_of_the_fastest_reaction_per_site_per_second": {"r²SCAN+rVV10": [-5.0, -2.7, -1.1], "rev-vdW-DF2": [-0.1, 0.9], "optB88-vdW": [-0.9, 0.5, 1.3], "HSE06-D3(BJ)": [-4.8, -2.5, -1.0]}, "other_reactions": [{"equation": "H₂ → H* + H*", "r²SCAN+rVV10": {"top_eV": 0.29, "reaction_energy_eV": -0.16}, "notes_on_the_results": {"doubts": ["At 250 °C its product mostly falls back."]}}, {"equation": "OH* + H₂ → H* + H₂O (one of its paths)", "doubts": ["Some of these results are doubtful; see the notes after them."], "r²SCAN+rVV10": {"top_eV": 0.2, "reaction_energy_with_the_by_product_in_the_gas_eV": 1.33, "the_same_with_the_product_settled_to_a_lower_form_which_the_rates_do_not_use_eV": 0.99}, "notes_on_the_results": {"doubts": ["Its rate has the by-product leave before the product takes its settled form. If the two go together, the reaction may last more readily than its rate says, by up to 3.2 decades in r²SCAN+rVV10 at 250 °C."]}}]}}, "co_reactant_on_what_the_precursor_leaves_at_250_C": {"oxidised Co": {"the_fragment": "It's the product of Ru(chd)(CO)₃ → C₉H₇O₃Ru* + H*, by C–H scission, and then H₂O leaves to the gas, taking the face's OH with it. The fragment is taken as given. By r²SCAN+rVV10 at 250 °C and 10 Pa it forms at 10^-3.0 s⁻¹ for each site. That first reaction has doubts of its own. An atom that is called the face's may be the fragment's.", "cell": "1.40 nm², 138 atoms before the gas, 1×1 k-points and 540 eV", "whole_molecule": {"held_by": "no bond or hydrogen bond, going by distances", "shortest_distances_Å": {"its H to the face's Co": 2.92}, "bader_charge_of_the_bound_molecule_e": -0.01, "binding_energy_eV": {"r²SCAN+rVV10": -0.1, "rev-vdW-DF2": -0.08, "optB88-vdW": -0.11, "HSE06-D3(BJ)": -0.11, "spread": "0.03 eV (30%)"}, "vibrations": "calculated", "desorption": {"log10_prefactor_per_second_at_250_C": 12.4, "log10_rate_constant_per_second": {"r²SCAN+rVV10": [12.3, 12.3, 12.3], "rev-vdW-DF2": [12.5, 12.5, 12.5], "optB88-vdW": [12.2, 12.2, 12.2], "HSE06-D3(BJ)": [12.1, 12.2, 12.2], "spread": [0.4, 0.3, 0.3]}}}, "fastest_reaction_by_r²SCAN+rVV10_at_250_C": {"equation": "Ru(CO)₃(C₆H₇)* + H₂ → Ru(CO)₂(C₆H₇)(H₂)* + CO", "doubts": ["Some of these results are doubtful; see the notes after them."], "sort": "displacement of the fragment's CO", "lengths_at_its_top_Å": {"Ru–C, parting": 3.37, "Ru–H, forming": 2.9}, "barrier_eV": {"r²SCAN+rVV10": 1.68, "rev-vdW-DF2": 1.65, "optB88-vdW": 1.57, "HSE06-D3(BJ)": 1.66, "spread": "0.11 eV (7%)"}, "top_eV": {"r²SCAN+rVV10": 1.59, "rev-vdW-DF2": 1.58, "optB88-vdW": 1.46, "HSE06-D3(BJ)": 1.54, "spread": "0.13 eV (8%)"}, "reaction_energy_with_the_by_product_in_the_gas_eV": {"r²SCAN+rVV10": 1.21, "rev-vdW-DF2": 1.22, "optB88-vdW": 1.24, "HSE06-D3(BJ)": 1.08, "spread": "0.16 eV (13%)"}, "desorption_barrier_of_the_by_product_eV": {"r²SCAN+rVV10": 0.7, "rev-vdW-DF2": 0.91, "optB88-vdW": 0.91, "HSE06-D3(BJ)": 0.19, "spread": "0.72 eV (103%)"}, "vibrations": "calculated", "log10_prefactor_per_second_at_250_C": 14.0, "notes_on_the_results": {"doubts": ["Its saddle is very loose, or another motion's."]}}, "log10_rate_of_the_fastest_reaction_per_site_per_second": {"r²SCAN+rVV10": [-11.9, -8.2, -5.7], "rev-vdW-DF2": [-11.9, -8.2, -5.6], "optB88-vdW": [-10.4, -7.0, -4.7], "HSE06-D3(BJ)": [-11.5, -7.8, -5.3], "spread": [1.2, 1.0]}}, "SiO₂": {"the_fragment": "It's the product of Ru(chd)(CO)₃ → Ru(chd)(CO)₂* + CO. The fragment is taken as given. By r²SCAN+rVV10 at 250 °C and 10 Pa it forms at 10^-9.3 s⁻¹ for each site. That first reaction has doubts of its own. An atom that is called the face's may be the fragment's.", "cell": "1.45 nm², 120 atoms before the gas, 1×1 k-points and 540 eV", "whole_molecule": {"held_by": "no bond or hydrogen bond, going by distances", "shortest_distances_Å": {"its H to the face's H": 2.26}, "bader_charge_of_the_bound_molecule_e": 0.0, "binding_energy_eV": {"r²SCAN+rVV10": -0.07, "rev-vdW-DF2": -0.02, "optB88-vdW": -0.06, "HSE06-D3(BJ)": -0.05, "spread": "0.05 eV"}, "vibrations": "calculated", "desorption": {"log10_rate_constant_per_second": {"r²SCAN+rVV10": ["at once", "at once", "at once"], "rev-vdW-DF2": ["at once", "at once", "at once"], "optB88-vdW": ["at once", "at once", "at once"], "HSE06-D3(BJ)": ["at once", "at once", "at once"]}}}, "fastest_reaction_by_r²SCAN+rVV10_at_250_C": {"equation": "Ru(chd)(CO)₂* + H₂ → Ru(chd)(CO)₂(H₂), which leaves the face", "doubts": ["Its top is the highest structure on the lowest way through all that DFT's search calculated, and may be no true saddle.", "Some of these results are doubtful; see the notes after them."], "sort": "displacement of the whole fragment from the face", "lengths_at_its_top_Å": {"Ru–O, parting": 2.81, "Ru–H, forming": 4.27}, "barrier_eV": {"r²SCAN+rVV10": 0.12, "rev-vdW-DF2": 0.05, "optB88-vdW": 0.05, "HSE06-D3(BJ)": 0.09, "spread": "0.07 eV (58%)"}, "top_eV": {"r²SCAN+rVV10": 0.05, "rev-vdW-DF2": 0.02, "optB88-vdW": -0.01, "HSE06-D3(BJ)": 0.04, "ωB97M-V": 0.11, "spread": "0.12 eV"}, "reaction_energy_with_the_by_product_in_the_gas_eV": {"r²SCAN+rVV10": 0.48, "rev-vdW-DF2": 0.43, "optB88-vdW": 0.81, "HSE06-D3(BJ)": 0.48, "ωB97M-V": 0.46, "spread": "0.38 eV (79%)"}, "desorption_barrier_of_the_by_product_eV": {"r²SCAN+rVV10": 1.04, "rev-vdW-DF2": 0.93, "optB88-vdW": 1.27, "HSE06-D3(BJ)": 1.14, "ωB97M-V": 1.02, "spread": "0.34 eV (33%)"}, "vibrations": "calculated and estimated", "log10_prefactor_per_second_at_250_C": 13.3, "notes_on_the_results": {"doubts": ["An approximate top stands in for its transition state, so its rate is rough.", "Its top has no imaginary vibration among the atoms that were moved, so it's very flat, or needs more of the face to move."]}}, "log10_rate_of_the_fastest_reaction_per_site_per_second": {"r²SCAN+rVV10": [3.3, 3.9, 4.2], "rev-vdW-DF2": [3.7, 4.2, 4.5], "optB88-vdW": [-0.7, 1.1, 2.3], "HSE06-D3(BJ)": [3.4, 3.9, 4.3], "spread": [4.4, 3.1, 2.2]}, "other_reactions": [{"equation": "Ru(chd)(CO)₂* + H₂ → RuH(CO)₂(chd·H)*, and then RuC₈H₁₀O₂ leaves to the gas", "doubts": ["Its top is the highest structure on the lowest way through all that DFT's search calculated, and may be no true saddle.", "Some of these results are doubtful; see the notes after them."], "r²SCAN+rVV10": {"top_eV": 0.05, "reaction_energy_with_the_by_product_in_the_gas_eV": 0.32}, "notes_on_the_results": {"doubts": ["A stretch of that way, between two like minima, has no located saddle, and a higher one may lie there.", "Its top has no imaginary vibration among the atoms that were moved, so it's very flat, or needs more of the face to move.", "Its by-product was taken away and the rest relaxed. A short scan of any bond that held it met nothing harder than the reaction itself, but no saddle was searched for, so the rate is an upper limit."]}}, {"equation": "Ru(chd)(CO)₂* + H₂ → Ru(chd)(CO)(H₂)* + CO", "doubts": ["Its top is the highest structure on the lowest way through all that DFT's search calculated, and may be no true saddle."], "r²SCAN+rVV10": {"top_eV": 1.33, "reaction_energy_with_the_by_product_in_the_gas_eV": 1.51}, "notes_on_the_results": {"doubts": ["At its path's end the fragment's metal has lost its last bond to the face, which the equation doesn't show."]}}]}}, "comparison": {"about": "These are calculated steps on ideal slabs, and no forecast of whether or where a film grows, even where the methods agree. A rule that we built on such steps called 22 of 50 published cases of selective deposition rightly (44%), where always saying “no selectivity” gets 25. What follows comes from the same states as the rates above. The precursor's uptake is how often an empty site gains it for at least a second. Where the bound molecule stays that long, every collision is assumed to count, less any that a calculated saddle before that state turns back. Otherwise it's the collisions times the chance of its likeliest reaction that leaves its central atom there. It has a range where a product can fall back or carry that atom off, or where the whole molecule, if it ignored its neighbours, would fill most sites but leaves within a second, as the further step that uses that state up takes a second or no time. Where r²SCAN+rVV10 has a by-product leave within that second, its calculated exit is the further step, and gives no range.", "log10_of_the_precursor's_uptake_on_oxidised Co_over_that_on_SiO₂": {"r²SCAN+rVV10": ["-3.2 to 7.2", "-2.3 to 8.3", "-1.8 to 6.8"], "rev-vdW-DF2": ["-3.9 to 5.5", "-3.1 to 6.3", "-2.5 to 5.1"], "optB88-vdW": ["-5.5 to 3.0", "-4.4 to 4.1", "-3.6 to 3.3"], "HSE06-D3(BJ)": ["-4.0 to 8.0", "-3.0 to 7.3", "-2.5 to 6.0"], "spread": [5.0, 4.2, 3.5]}, "at_250_C": "By r²SCAN+rVV10, on oxidised Co the precursor is taken up by reacting (Ru(chd)(CO)₃ → C₉H₇O₃Ru* + H*, by C–H scission, and then H₂O leaves to the gas, taking the face's OH with it), at about 10^-3 s⁻¹, or at about 10^-1 s⁻¹ if the product of another path (Ru(chd)(CO)₃ → RuC₉H₈O₃*, with new covalent bonds), which can fall back, is used up at once. On oxidised Co part of that reaction's way has no calculated top, so the rate may be too high. On SiO₂ the precursor is taken up by reacting (Ru(chd)(CO)₃ → Ru(chd)(CO)₂* + CO), at about 10^-9 s⁻¹, or at very roughly 10^-1 s⁻¹ if the product of another path (O–H* + Ru(chd)(CO)₃ → O–Ru(CO)₃(chd·H)*), which can fall back, is used up at once. On SiO₂ that reaction may have an easier way than the one that is given, so the rate may be too low. Its calculated uptake is left undecided between the two by all 4 methods."}, "run_times": {"about": "Measured hours of all the calculations that this pair draws on, most of which other records share. A card is a GPU.", "programs": ["dft", "dft", "PET-MAD-S 1.6.0", "PET-OMat-S 1.0.0", "dft-python", "simple-dftd3 1.7"], "r²SCAN+rVV10": {"core_hours": 2779.57, "card_hours": 1.22}, "rev-vdW-DF2": {"core_hours": 52.16}, "optB88-vdW": {"core_hours": 50.97}, "HSE06-D3(BJ)": {"core_hours": 310.49, "card_hours": 0.23}, "ωB97M-V": {"core_hours": 113.92, "card_hours": 0.11}, "searches, and other runs": {"core_hours": 338.03, "card_hours": 0.35}}}